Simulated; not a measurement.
{"material": "bilayer TaSe₂I₂", "family": "van der Waals bilayers", "design": {"layer": "TaSe2I2"}, "joint": "bilayer TaSe₂I₂", "method": "Two layers in vacuum, at 0 K, with their atoms and lattice relaxed in r²SCAN+rVV10 (PAW, 500 eV, and 700 eV for the lattice). They are also pressed up to 1.2 Å closer and relaxed again, and the lower minimum is kept. Stiffnesses are those between the layers' centres of mass, with each plane of atoms free to move as a whole, and that for shear is the mean of two directions. The parted layers keep the joint's lattice. Where a crystal has two unlike gaps that alternate, only one is calculated. Band gaps are found on a k-mesh, where any spin–orbit shift is r²SCAN's, and any shift to HSE06 is interpolated from a mesh that may be coarser. Energies and forces have no spin–orbit coupling or dipole correction. No other stacking, magnetic order or charge-density wave is sought.", "check_against_measurements": {"summary": "Against the shear modes of few-layer graphene, hBN and 18 stacks of chalcogenides, measured by Raman scattering or pump and probe, the mean shear stiffness was 38% off in a change between two of them, and it met the check's bar only without Bi₂Te₃ (Zhao et al., 2014), which had been set aside beforehand. It was too low in every case, and by 26 to 62% in the tellurides, among them MnBi₂Te₄ (Bartram et al., 2022), the only magnet or ternary, and one crystal's softer direction was threefold off (Froehlicher et al., 2017). Against breathing modes the normal stiffness was too low in 17 of 20 crystals, and most of its error is from Bi₂Te₃ and MnBi₂Te₄, whose measurements others contradict. The gap was 0.15 Å wider on average than 26 bulk crystals' (Crystallography Open Database), or 0.08 Å without the four whose outermost atoms are pnictogens. The work of separation missed its bar, and at 0.19 J/m² off in a change did no better than predicting none.", "properties": {"shear stiffness": {"bar": "met", "least_change_taken_as_resolved": "40%"}, "normal stiffness": {"bar": "missed, with an error in a change of 76% on all 20 crystals, against a bar of 28%, and 104% for predicting no change", "least_change_taken_as_resolved": "80%"}, "gap between the layers": {"bar": "missed, with an error in a change of 0.33 Å, against a bar of 0.15, and 0.64 for predicting no change", "least_change_taken_as_resolved": "0.35 Å"}}, "failed": {"work of separation": "an error in a change of 0.19 J/m², against a bar of 0.10 and 0.19 for predicting no change"}}, "start": "The layers began as they lie in a library's structure of the crystal, which a learned potential had relaxed. The library doesn't list that structure as measured. Their gap began at 2.99 Å. Once relaxed, they were pressed 1.2 Å closer and relaxed again, which led to the same energy, within 0.002 J/m².", "spins": "The calculation has no spin polarisation.", "k_mesh": [9, 9], "values": {"normal_stiffness_GPa_per_nm": 36.1, "breathing_mode_per_cm": 21.0, "breathing_mode_share_of_rigid_motion": 1.0, "shear_stiffness_GPa_per_nm": 8.4, "shear_modes_per_cm": [8.9, 11.3], "gap_between_outermost_nuclei_angstrom": 2.632, "nearest_atoms": "Se–Se", "nearest_distance_angstrom": 3.88, "work_of_separation_J_per_m2": 0.221, "rigid_pull_angstrom_and_J_per_m2": [[-0.3635, 0.0367], [-0.1835, 0.0079], [-0.0035, 0.0], [0.1765, 0.0052], [0.3565, 0.0178], [0.5365, 0.0342], [0.7165, 0.052], [0.8965, 0.0697], [1.0765, 0.0863]], "one_layer_as_it_lies_in_the_joint": {"method": "HSE06 plus r²SCAN's spin–orbit shift", "band_gap_eV": 1.94}, "bilayer": {"method": "HSE06 plus r²SCAN's spin–orbit shift", "band_gap_eV": 1.83}}, "structure_before_relaxing": {"lattice_angstrom": [[7.0676, 0.0, 0.0], [-3.3483, 6.2241, 0.0], [0.0, 0.0, 25.92]], "symbols": ["Ta", "Se", "I", "Se", "Se", "I", "I", "I", "Ta", "Se", "Ta", "Se", "I", "Se", "Se", "I", "I", "I", "Ta", "Se"], "positions_angstrom": [[5.803, 0.756, 9.263], [3.67, 6.141, 11.465], [-0.916, 3.267, 10.904], [0.05, 0.083, 7.061], [1.023, 1.713, 8.4], [0.409, 5.483, 7.622], [3.311, 0.741, 10.904], [4.635, 2.958, 7.622], [-2.083, 5.468, 9.263], [2.696, 4.512, 10.126], [0.189, 3.189, 16.657], [1.404, 2.35, 18.859], [0.538, 5.699, 18.298], [1.503, 2.515, 14.455], [2.477, 4.145, 15.794], [5.21, 1.692, 15.016], [4.764, 3.173, 18.298], [-0.979, 5.39, 15.016], [2.719, 1.677, 16.657], [0.43, 0.72, 17.52]], "layer": [0, 0, 0, 0, 0, 0, 0, 0, 0, 0, 1, 1, 1, 1, 1, 1, 1, 1, 1, 1]}, "structure": {"lattice_angstrom": [[6.9847, -0.0034, 0.0], [-3.312, 6.1495, 0.0], [0.0, 0.0, 25.92]], "symbols": ["Ta", "Se", "I", "Se", "Se", "I", "I", "I", "Ta", "Se", "Ta", "Se", "I", "Se", "Se", "I", "I", "I", "Ta", "Se"], "positions_angstrom": [[5.787, 0.811, 9.446], [3.659, 6.123, 11.646], [-0.895, 3.286, 11.092], [0.1, 0.168, 7.253], [1.064, 1.781, 8.58], [0.451, 5.526, 7.791], [3.317, 0.769, 11.092], [4.653, 3.015, 7.791], [-2.027, 5.48, 9.446], [2.694, 4.509, 10.32], [0.151, 3.071, 16.477], [1.335, 2.234, 18.671], [0.455, 5.533, 18.132], [1.449, 2.425, 14.278], [2.414, 4.04, 15.604], [5.103, 1.63, 14.831], [4.657, 3.022, 18.132], [-0.982, 5.266, 14.831], [2.633, 1.588, 16.477], [0.371, 0.621, 17.343]], "layer": [0, 0, 0, 0, 0, 0, 0, 0, 0, 0, 1, 1, 1, 1, 1, 1, 1, 1, 1, 1]}, "run_times": ["r²SCAN+rVV10 relaxation of the lattice in the DFT code, 2 runs (20 atoms): 296 to 444 s each on 16 vCPUs (AMD EPYC).", "r²SCAN+rVV10 relaxation, 3 runs (10 to 20 atoms): 24 to 184 s each on 16 vCPUs (AMD EPYC, Intel Xeon).", "r²SCAN+rVV10 single points, 13 runs (20 atoms): 38 to 723 s each on 16 vCPUs (AMD EPYC).", "r²SCAN+rVV10 band edges, 4 runs (10 to 20 atoms): 10 to 40 s each on 16 vCPUs (AMD EPYC, Intel Xeon).", "r²SCAN spin–orbit band edges (10 atoms): 180 s on 16 vCPUs (AMD EPYC).", "HSE06 band edges, 2 runs (10 to 20 atoms): 89 to 284 s each on 16 vCPUs (AMD EPYC).", "r²SCAN spin–orbit band edges (20 atoms): 358 s on 60 vCPUs (AMD EPYC)."]}